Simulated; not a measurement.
{"formula": "Ca3Ge4", "space_group": "P6_3/m", "property": "point defect", "of": {"defect": "As on Ge's site", "site": ["Ge", "12i", 0.0897, 0.3462, 0.1049]}, "method": {"name": "HSE06 supercell at one k-point, with the atoms held where r²SCAN left them after a search in PBEsol, and corrected for its size", "program": "VASP 6.6.1, with our DFT code for the band gap and the permittivities, and pydefect 0.10.1 for the correction"}, "notes": ["Only the nearest neighbours are listed, so longer bonds may be left out.", "A shallow level's depth isn't the hybrid's own, since the model takes its mass and permittivity from the study in r²SCAN."], "caution": "Some of these results are doubtful; see the notes after them.", "structure": {"cell": {"a": 8.711, "c": 15.166}, "sites": [["Ca", "2a", 0, 0, 0.25], ["Ca", "2b", 0, 0, 0], ["Ca", "2c", "1/3", "2/3", 0.25], ["Ca", "12i", 0.0914, 0.4252, 0.5997], ["Ge", "2d", "2/3", "1/3", 0.25], ["Ge", "4f", "1/3", "2/3", 0.0526], ["Ge", "6h", 0.3697, 0.0563, 0.25], ["Ge", "12i", 0.0897, 0.3462, 0.1049]], "relaxed_in": "r²SCAN", "starting_structure": "a calculated one from the Materials Project"}, "values": {"host_band_gap_eV": 0.7, "stable_charges": [1, 0], "transition_levels": [{"charges": "+1/0", "above_valence_band_eV": 0.68, "below_conduction_band_eV": 0.01, "kind": "shallow donor"}]}, "ground_state": {"method": "r²SCAN", "program": "our DFT code", "energy_above_hull_meV_per_atom": 13, "magnetic_order": "none"}, "notes_on_the_results": {"notes": ["Charges from +1 to −1 were calculated, in a supercell of 126 atoms whose images lie 15.1 Å apart. There, at one mean-value k-point, away from Γ, VASP relaxed twelve defect structures with PBEsol, and then, with r²SCAN, the best at each charge that the defect held. A relaxation stops, often at its first step in the second functional, once it is predicted to gain under 4 meV more in the first or 8 meV in the second, and that gain is counted. One that runs out of steps may have up to 50 meV left. The size correction (after Kumagai and Oba) uses a static permittivity of 26 to 30 by axis, from our DFT code's perturbation theory with r²SCAN. That functional gives this crystal a direct gap of only 0.53 eV, so the permittivity is a rough one, from a coarse k-mesh that avoids the points of high symmetry. Of three sites it is on the one that is lowest at a charge of +1, by 0.18 and 0.32 eV in PBEsol. Its other charges were started only there, and on another site its levels may differ. Of the four sites that Ge has, only three were calculated.", "VASP then ran HSE06 on two of the defect's structures and on the perfect cell, with the atoms held. Those are the states that were stable in r²SCAN or might become so, and the hybrid hasn't tested any other charge. The valence-band top is the perfect cell's highest level, moved by r²SCAN's step from its k-point to the true top, and the gap of 0.7 eV is HSE06's by our DFT code.", "As the Fermi level rises through the gap, the defect's charge goes from +1 to 0. (+1/0) is shallow: no deeper state of its electron was found, and a hydrogen-like model with a calculated band mass of 0.82 free-electron masses binds it by roughly 0.015 eV. No negative state was found to be stable in the gap.", "Counting from the valence-band top, the study from r²SCAN's energies, in the same gap, has (+1/0) shallow, about 0.015 eV from the conduction-band bottom by a hydrogen-like model.", "At a charge of +1, it has 2 Ge at 2.52 to 2.69 Å and 2 Ca at 2.96 to 3.07 Å, where Ge had 2 Ge at 2.49 to 2.65 Å and 2 Ca at 2.98 to 3.10 Å.", "In HSE06 some of the charge is in a band at a charge of 0, so that state is left out.", "At a charge of −1 the extra electrons spread widely from each of the search's usual starting structures that settled in PBEsol, whose conduction band lies too low. So four distorted starting structures were relaxed again at a k-point where that band lies 0.17 eV higher. None gave a settled structure with those electrons localised in the gap. A DX centre isn't ruled out.", "These further numbers aren't settled. A state at a charge of 0 isn't counted, since some of the charge is in a band. If it is counted, then by HSE06's own states, at +1 and 0, (+1/0) lies 0.10 eV below the conduction-band bottom. The energy of so spread an electron depends on the cell. At its one k-point, the perfect crystal's lowest empty level lies 0.07 eV above the conduction-band bottom, and the electron gains up to 0.04 eV by exchange with itself.", "The remaining notes are on the crystal's structure and ground state.", "Learned potentials relaxed some other structures of this formula and put them higher, and DFT didn't calculate them, so one may still be lower.", "In r²SCAN, a gap as narrow as this crystal's is often half the real one, or less."], "on_the_method": {"known_error": "Twenty donors' levels were 0.13 eV from measured ones on average, but the eight deeper than 0.1 eV were 0.3 off and the worst 1.2."}}, "run_times": {"this_property": ["Our DFT code, r²SCAN single point (42 atoms, 18 k-points): 36 s on 4 vCPUs (Intel Xeon).", "Our DFT code, HSE06 single point with band energies (42 atoms, 2×2×2 k-mesh, bands at 3 k-points): 6.2 min on 32 vCPUs (Intel Xeon).", "Our DFT code, r²SCAN single point with band energies (42 atoms, 32 k-points, bands at 4 k-points): 17 s on 16 vCPUs (AMD EPYC).", "Our DFT code, r²SCAN DFPT permittivity and Born charges with their ground state (42 atoms, 18 k-points): 22 min on 16 vCPUs (AMD EPYC).", "Our DFT code, r²SCAN DFPT Γ-point phonons with their ground state (42 atoms, 18 k-points): 5.1 h on 16 vCPUs (AMD EPYC).", "pydefect, finite-size charge corrections, 12 runs: 2 to 4 s each on 4 vCPUs, summing to 34 s.", "Its runs, timed or not, include those on the perfect crystal, and the semilocal search for the defect's structures."]}}